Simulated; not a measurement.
{"formula": "Li2Mg2TeO6", "space_group": "C2/m", "property": "band gap", "method": {"name": "HSE06, without phonons or spin–orbit coupling, but for the values that name the coupling", "program": "dft", "known_error": "In our tests on crystals other than halides to which it gave 4 to 6 eV, HSE06 missed 14 measured band gaps by 0.4 eV on average, nearly always too narrow, and 28 edges of absorption by as much, either way."}, "notes": ["HSE06's band edges were sought on its k-mesh, at points where the ground state's bands lie at or near their edges, and where its own levels pointed to a narrower gap. So a place that symmetry doesn't fix is usually taken from those bands, and is only rough.", "The change that spin–orbit coupling makes to the gap is from HSE06 made self-consistent with it.", "Coordinates of k are in the reciprocal axes of the conventional cell."], "values": {"band_gap_eV": 5.08, "gap_type": "indirect", "valence_top_at": "zone-boundary point k = (0, 1, 0)", "conduction_bottom_at": "Γ", "least_direct_gap_eV": 5.51, "least_direct_gap_at": "near k = (0, 0.11, 0)", "band_gap_with_spin_orbit_eV": 5.09, "least_direct_gap_with_spin_orbit_eV": 5.52}, "structure": {"cell": {"a": 5.275, "b": 8.904, "c": 5.182, "beta": 109.65}, "sites": [["Li", "4g", 0, 0.1714, 0], ["Mg", "4h", 0, 0.3367, 0.5], ["Te", "2c", 0, 0, 0.5], ["O", "4i", 0.2328, 0, 0.2843], ["O", "8j", 0.2186, 0.16, 0.7195]], "relaxed_in": "r²SCAN", "starting_structure": "a calculated one, made by putting other elements into a structure from the Materials Project or the Crystallography Open Database and relaxing it with the learned potential PET-OMat"}, "ground_state": {"method": "r²SCAN", "program": "dft", "energy_above_hull_meV_per_atom": 52, "band_gap_eV": 3.95, "band_gap_with_spin_orbit_eV": 3.95, "magnetic_order": "none"}, "run_times": {"this_property": ["HSE06 single point with band energies, 2 runs (11 atoms): 6 s (36 k-points, bands at 1 k-point) and 12 s (45 k-points, bands at 5 k-points) on 16 vCPUs.", "HSE06+SOC single point with band energies (11 atoms, 36 k-points, bands at 1 k-point): 41 s on 16 vCPUs (Intel Xeon).", "Together these used 16 vCPU-minutes."]}}